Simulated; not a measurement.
{"material": "amorphous Si₅₁H₄₉ at 1.983 g/cm³", "family": "covalent amorphous films", "design": {"base": "Si", "second": "H", "second_percent": 49, "third": null, "third_percent": 0, "fourth": null, "fourth_percent": 0, "packing": 98}, "nominal_atomic_percent": {"H": 49.0, "Si": 51.0}, "method": "Learned potentials (NEPs) cooled 6 melts of about 151 atoms (starting temperature 2000 to 2100 K) at 4.6 to 280 K/ps, at the design's density. Of several coolings of each, the amorphous one of lowest energy was annealed by the learned potential PET-MAD. The amorphous ones were 6 from NEP89. r²SCAN+rVV10 then relaxed each glass's atoms at 0 K. Springs hindered gas molecules from forming while it was hot, and where there is Si they also hinder any O from bonding to C or H. The density is an input. So fast a quench leaves far more dangling bonds than a real film has, and the composition may really crystallise or unmix. VASP then calculated the cells in r²SCAN+rVV10 at one k-point, without spin. A learned potential proposes how the ions follow a strain or a field, and directions in which it slides are pinned. That can leave one cell's modulus a fifth too high. The moduli are Voigt's averages, an upper bound. Neighbours are counted within 0.4 Å of the sum of their covalent radii but not across four-membered rings, and their means are over the atoms other than hydrogen. The mean bond length averages each kind of bond's median, and leaves out bonds to hydrogen. The formation energy is from the elements' crystals and molecules, with no correction. The electrons' responses are plain r²SCAN's. The spectrum is of independent electrons on a finer mesh, with the empty bands raised by HSE06's shift. The index is at 633 nm, from ε∞ in a finite field, with that spectrum's dispersion.", "check_against_measurements": {"summary": "Against measurements on deposited films, at their measured densities, this method's mean error, and its root-mean-square error in a change, were: Young's modulus 15% high and 31% (9 cases, and 4 with no value); index 31% high and 76% (10 cases, and 7 with no value); dielectric constant κ 4% low and 23% (13 cases, and 1 with no value). Over amorphous materials of all sorts, they were 1% high and 2% for 50 bond lengths, and 1% high and 13% for 53 coordination numbers. The index did no better than predicting no change. No formation energy or thermal conductivity was compared.", "properties": {"Young's modulus": {"bar": "missed, with an error in a change of 31%, against a bar of 22% and 143% for predicting no change", "least_change_taken_as_resolved": "37%"}, "dielectric constant κ": {"bar": "missed, with an error in a change of 23%, against a bar of 15% and 40% for predicting no change", "least_change_taken_as_resolved": "27%"}, "mean bond length": {"bar": "missed, with an error in a change of 2.7% among films, against a bar of 2% and 22% for predicting no change", "least_change_taken_as_resolved": "4%"}, "mean coordination number": {"bar": "missed, with an error in a change of 13% (15% among films), against a bar of 10% and 69% for predicting no change", "least_change_taken_as_resolved": "17%"}}, "failed": {"refractive index": "an error in a change of 76%, against a bar of 3.5% and 18% for predicting no change"}}, "density_g_per_cm3": {"mean": 1.983, "standard_error": 0.0, "cells": 6}, "youngs_modulus_gpa": {"mean": 65.608, "standard_error": 2.738, "cells": 6}, "refractive_index": {"mean": 3.156, "standard_error": 0.053, "cells": 4}, "static_dielectric_constant": {"mean": 10.161, "standard_error": 0.325, "cells": 4}, "mean_coordination": {"mean": 3.996, "standard_error": 0.004, "cells": 6}, "mean_bond_length_angstrom": {"mean": 2.316, "standard_error": 0.003, "cells": 6}, "formation_energy_ev_per_atom": {"mean": 0.189, "standard_error": 0.005, "cells": 6}, "pressure_gpa": {"mean": 5.408, "standard_error": 0.238, "cells": 6}, "neighbours": {"H": {"Si": {"number": 1.014, "median_distance_angstrom": 1.483}}, "Si": {"H": {"number": 0.974, "median_distance_angstrom": 1.483}, "Si": {"number": 3.022, "median_distance_angstrom": 2.316}}}, "notes_on_the_results": {"remarks": ["HSE06's highest filled and lowest empty levels at Γ, which may be a defect's, lie 2.13, 1.20, 1.62, 1.27 eV apart in the cells. It puts the six levels on each side of the gap 0.46 eV further apart, on average, than r²SCAN does.", "The cells' own indices are 3.070, 3.121, 3.122, 3.305.", "These cells' mean spectrum absorbs at the index's wavelength (α is about 20,000 cm⁻¹), so that figure is the real part."]}, "run_times": ["melt and quenches on learned NEPs in LAMMPS, and an anneal on PET-MAD-S 1.6, 6 runs (151 atoms): 6,267 to 8,680 s each on 4 vCPUs (AMD EPYC, Intel Xeon).", "r²SCAN+rVV10 relaxation in VASP, 6 runs (151 atoms): 478 to 954 s each on 16 vCPUs (AMD EPYC).", "r²SCAN response to a field in VASP, 4 runs (151 atoms): 418 to 770 s each on 16 vCPUs (AMD EPYC, Intel Xeon).", "r²SCAN+rVV10 force constants in VASP, 4 runs (151 atoms): 453 to 715 s each on 16 vCPUs (AMD EPYC, Intel Xeon).", "r²SCAN+rVV10 elastic constants in VASP, 6 runs (151 atoms): 557 to 1,004 s each on 16 vCPUs (AMD EPYC).", "HSE06 levels in VASP, 4 runs (151 atoms): 67 to 82 s each on 16 vCPUs (AMD EPYC).", "r²SCAN optical spectrum in VASP, 4 runs (151 atoms): 163 to 344 s each on 16 vCPUs (AMD EPYC)."]}